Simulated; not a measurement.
{"formula": "Ni2IrPt3", "space_group": "Cmmm", "property": "electric field gradients and quadrupole couplings", "method": {"name": "r²SCAN", "program": "our DFT code", "known_error": "These runs use our DFT code's usual PAW data, as the ground state did."}, "notes": ["The gradients are for atoms at rest. Vzz is the tensor's principal value of largest size. A coupling is the size of eQVzz/h, for the isotope's tabulated quadrupole moment Q (Stone, IAEA, INDC(NDS)-0833, 2021). A site's number counts its element's sites in the structure's order.", "Spin–orbit coupling is left out, which can move the gradients at and beside Ir and Pt. In our tests it moved some heavy elements' by next to nothing, and Bi's in Bi₂Se₃ by over half.", "The gradients are those of the magnetic state, whose order, uneven filling of the orbitals or slight distortion can give a site a gradient or an asymmetry that the structure's symmetry forbids. Where it makes a site's atoms differ, the largest is given. An NQR line leaves out the hyperfine field of that order, which would split it.", "The remaining notes are on the crystal's structure and ground state.", "r²SCAN can give a metal moments that are too large, or that the real one lacks, and can choose the wrong order."], "caution": "Some of these results are doubtful; see the notes after them.", "structure": {"cell": {"a": 3.839, "b": 11.511, "c": 7.423}, "sites": [["Ni", "2a", 0, 0, 0], ["Ni", "2d", 0, 0, 0.5], ["Ni", "4i", 0, 0.3332, 0], ["Ir", "4j", 0, 0.334, 0.5], ["Pt", "4l", 0, 0.5, 0.241], ["Pt", "8n", 0, 0.1655, 0.2401]], "relaxed_in": "r²SCAN", "starting_structure": "a calculated one from the Alexandria database"}, "values": {"sites": {"Ni1": {"Vzz_1e21_V_per_m2": -3.73, "asymmetry": 0.74, "isotope": "61Ni", "quadrupole_coupling_size_MHz": 14.6, "highest_NQR_line_MHz": 7.94}, "Ni2": {"Vzz_1e21_V_per_m2": -2.45, "asymmetry": 0.78, "isotope": "61Ni", "quadrupole_coupling_size_MHz": 9.59, "highest_NQR_line_MHz": 5.26}, "Ni3": {"Vzz_1e21_V_per_m2": 4.35, "asymmetry": 0.58, "isotope": "61Ni", "quadrupole_coupling_size_MHz": 17.1, "highest_NQR_line_MHz": 8.99}, "Ir": {"Vzz_1e21_V_per_m2": 2.11, "asymmetry": 0.55, "Vzz_axis": "along a", "isotope": "191Ir", "quadrupole_coupling_size_MHz": 41.5, "highest_NQR_line_MHz": 21.8}, "Pt1": {"Vzz_1e21_V_per_m2": -2.55, "asymmetry": 0.65}, "Pt2": {"Vzz_1e21_V_per_m2": 2.38, "asymmetry": 0.57}}}, "ground_state": {"method": "r²SCAN", "program": "our DFT code", "energy_above_hull_meV_per_atom": 77, "magnetic_order": "ferromagnetic"}, "notes_on_the_results": {"notes": ["At Ir, a coarser mesh of k-points changes the gradient by 5%.", "By Löwdin's projections in our DFT code, Ir's d orbitals hold 7.95 electrons, and dxy + dx²−y² − (dxz + dyz)/2 − dz² is 0.00, with z along the axis of Vzz. These counts move charge from anions to cations, so they compare only between sites with like neighbours, and to about 0.03 electron. A positive imbalance makes Vzz more positive, but uneven p orbitals, which aren't counted, often outweigh it.", "The gradient at Pt1 and Pt2 is what is left of large parts that cancel.", "The gradient at Ir is less sure than the known error says.", "The gradient at Ni1, Ni2 and Ni3 is less sure than the known error says. In our repeats of gradients over 0.3 × 10²¹ V/m² that passed our other checks, our DFT code's and VASP's sizes differed by over a quarter at 17 of 48 sites of Ni, against 4% of the sites of most other elements.", "At Ni1, Ni2, Ni3, Pt1 and Pt2, a coarser mesh of k-points may change the gradient by up to a quarter, or by 0.04 × 10²¹ V/m² where it is small.", "We haven't compared a gradient at Pt1 and Pt2 with measurement, so the known error doesn't cover it."]}, "run_times": {"this_property": ["Our DFT code, r²SCAN single point with electric field gradients (12 atoms, 1,152 k-points, spin-polarised): 4.0 min on 16 vCPUs (Intel Xeon).", "Our DFT code, r²SCAN single point with electric field gradients on a coarser k-mesh as a check (12 atoms, 540 k-points, spin-polarised): 60 s on 16 vCPUs (Intel Xeon).", "Our DFT code, r²SCAN single point (12 atoms, 540 k-points, spin-polarised): 1.7 min on 16 vCPUs (Intel Xeon).", "Together these used 1.8 vCPU-hours."]}}